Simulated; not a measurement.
{"formula": "SmNi2P2", "space_group": "I4/mmm", "property": "optical response and colour of a metal", "method": {"name": "r²SCAN", "program": "our DFT code", "known_error": "In our tests on 21 metals, its reflectance near 633 nm missed the measured one by 4 percentage points in the median, but by 19 to 28 in copper, TiN and AuAl₂, and in an earlier test by 38 in VN."}, "notes": ["The spectrum is that of independent particles, without local fields or spin–orbit coupling. The free electrons' damping isn't calculated, but taken as 0.1 eV. The transitions between bands are smeared by 0.1 eV, and their lifetimes, which would smooth peaks and dips, are left out.", "A reflectance is a flat surface's at normal incidence, and the colour is that of its mirror reflection in daylight. They and ε are means over polarisations. The film is free-standing and has that mean ε, and the sunlight is AM1.5G. The sphere is far smaller than the wavelength, and a value for a range is a mean over photon energy.", "The 4f electrons of Sm are held in the core, so every transition from or to them is missing.", "The lowest plasmon is taken as the first energy at which ε₁ rises through zero with an ε₂ under 2, or under 5 if that zero is sharp. The strongest peak of energy loss can lie far higher. Over 8 eV ε₁ often grazes zero, so the plasmon can be many eV wide, and another zero could have counted. Its energy hasn't been tested against measurement.", "The remaining notes are on the crystal's structure and ground state.", "Sm is calculated as trivalent, with its 4f electrons held in the core, so their moment and levels are left out. Its PAW file is pslibrary's, regenerated with an added f projector that was set by agreement with VASP."], "values": {"unscreened_plasma_energy_of_free_electrons_eV": 4.42, "least_unscreened_plasma_energy_over_polarisations_eV": 4.17, "polarisation_of_plasmon_and_onset": "along c", "lowest_plasmon_eV": 18.23, "interband_onset_eV": null, "reflectance_percent": {"450 nm": 44, "550 nm": 45, "633 nm": 47, "650 nm": 48}, "permittivity_at_633_nm": {"ε1": 1.8, "ε2": 15}, "interband_ε2": {"0.5 eV": 18, "0.75 eV": 26, "1 eV": 34, "1.25 eV": 25, "1.5 eV": 19, "2 eV": 14, "3 eV": 11, "5 eV": 7.8}, "colour_CIELAB": {"L*": 73, "a*": 1, "b*": 2, "C*": 2}, "sunlight_absorbed_by_an_opaque_piece_percent": 48, "daylight_through_a_10_nm_film_percent": 32, "width_of_hyperbolic_range_eV": 0.0, "absorption_of_a_small_sphere_in_water_um2_per_um3": {"400 to 700 nm": 17, "700 to 1350 nm": 6.1}, "mean_interband_ε2_from_800_to_2500_nm": 26}, "structure": {"cell": {"a": 3.908, "c": 9.408}, "sites": [["Sm", "2a", 0, 0, 0], ["Ni", "4d", 0, 0.5, 0.25], ["P", "4e", 0, 0, 0.3728]], "relaxed_in": "r²SCAN", "starting_structure": "a calculated one from the Materials Project"}, "ground_state": {"method": "r²SCAN", "program": "our DFT code", "energy_above_hull_meV_per_atom": 0, "magnetic_order_without_4f_moments": "none"}, "notes_on_the_results": {"notes": ["The free electrons' plasma energy is 4.42 eV (4.2 across c and 4.9 along c). The plasmon is given for light polarised along c, where the crystal conducts best. That polarisation's ε₁ first rises through zero at 0.71 eV, but with an ε₂ of 42 that is too damped to count as a plasmon. The lowest zero that is sharp, or has little loss, is the plasmon at 18.23 eV.", "Up to 8 eV, the mean ε₂ of the transitions between bands has local peaks of 34 at 1.0 eV and 11 at 6.7 eV. For light polarised along c, the ε₂ of the transitions between bands is already over 1 at 0.3 eV, the lowest energy that is looked at, so no onset is given. A clear window, in which it stays under 1 just above the plasmon, is looked for only where the plasmon lies under 5 eV.", "At 633 nm, by axis, ε is 4.3 + 15i across c and −3.1 + 14i along c. Depending on the polarisation, it reflects 45% across c and 53% along c, a contrast of 8 points.", "The absorption of a small sphere of it in water has no strong, clear peak between 0.5 and 5 eV, but rises to 41 μm² per μm³ by 5 eV. The sphere's plasmon needs ε₁ near −3.5 and a small ε₂.", "From 0.94 eV to 2.44 eV, ε₁ is negative for one polarisation and positive for another, and that is the widest of several such stretches. But to count as hyperbolic it has to be larger in size than ε₂ in both, and no such range is 0.05 eV wide. Within that stretch it comes nearest at 1.87 eV, where ε is 4.1 + 15i across c and −3.8 + 14i along c."]}, "run_times": {"this_property": ["Our DFT code, r²SCAN single point with independent-particle optics (5 atoms, 864 k-points, 38 empty bands): 3.2 min on 4 vCPUs (AMD EPYC)."]}}